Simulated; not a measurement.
{"formula": "La2EuS4", "space_group": "I-42d", "property": "orbital make-up of the electronic states", "method": {"name": "r²SCAN, with Löwdin's projections of the states", "program": "our DFT code", "known_error": "In our tests on 61 crystals, our DFT code and VASP agreed within 0.05 eV on a centre and 1 point on a share nine times in ten, but another choice of orbitals often changes a share by 10 to 60% of itself, and typically moves a centre by 0.1 eV, or by 0.3 for an early metal's d and 0.7 for a metal's p."}, "notes": ["Our DFT code projects the states on free atoms' orbitals, made orthogonal by Löwdin's method, and our own script averages over energy, so counts and shares are approximate.", "A shell's centre is the mean energy of the middle 80% of its filled states, over all its element's atoms, and its marks are the means around their 10% and 90% points. Its count includes its share of the bonds, so a formally empty shell has one too.", "The shares of the highest filled and the lowest empty state are means over any states that are degenerate with them. Those within 0.3 eV can differ, since a flatter band nearby can outweigh that state.", "The rest of the states lies in shells that aren't named, such as most elements' outer s, or in no orbital, as between the atoms. Most metals' empty p shells aren't projected on, so their neighbours' counts and shares take in part of that weight.", "The d shells of La and Eu are wide enough to take in part of the neighbours' states, so their weight in the filled states can be too high.", "The f shell of La is empty in the free atom, so its count is mixed in from other states, and its weight in the filled states depends much on the projection.", "r²SCAN puts the empty f levels of La too low, so their share of the lowest empty states can be too high.", "These states are calculated without spin–orbit coupling, which would split Eu 4f.", "The remaining notes are on the crystal's structure and ground state.", "r²SCAN can make the volume of a compound of divalent Eu 5% too small.", "r²SCAN puts europium's filled 4f states too high, so the real gap may be much wider than r²SCAN's.", "r²SCAN can choose the wrong magnetic order, or give one to a crystal that really has none."], "caution": "The crystal's structure or ground state is in some doubt; see the notes after the results.", "structure": {"cell": {"a": 8.772, "c": 8.726}, "sites": [["La", "8d", 0.3705, 0.25, 0.125], ["Eu", "4a", 0, 0, 0], ["S", "16e", 0.0737, 0.1763, 0.304]], "relaxed_in": "r²SCAN", "starting_structure": "a calculated one from the Alexandria database"}, "values": {"filled_shells": {"La 5d": {"electrons_per_atom": 1.7, "centre_eV": null, "lower_mark_eV": null, "upper_mark_eV": -2.8}, "La 4f": {"electrons_per_atom": 0.2, "centre_eV": -3.15, "lower_mark_eV": -4.5, "upper_mark_eV": -1.6}, "Eu 5d": {"electrons_per_atom": 1.4, "centre_eV": null, "lower_mark_eV": null, "upper_mark_eV": -2.7}, "Eu 4f": {"electrons_per_atom": 6.9, "centre_eV": -0.11, "lower_mark_eV": -0.2, "upper_mark_eV": 0.0}, "S 3p": {"electrons_per_atom": 4.6, "centre_eV": -3.75, "lower_mark_eV": -5.0, "upper_mark_eV": -2.6}}, "shares_within_0.3_eV_of_the_valence_band_top_percent": {"Eu 4f": 97, "La 5d": 1, "S 3p": 1}, "shares_within_0.3_eV_of_the_conduction_band_bottom_percent": {"La 5d": 51, "Eu 5d": 18, "La 4f": 17, "S 3p": 5, "Eu 4f": 4, "the rest": 6}, "shares_of_the_highest_filled_state_percent": {"Eu 4f": 95, "S 3p": 3, "La 4f": 1, "Eu 5d": 1}, "shares_of_the_lowest_empty_state_percent": {"La 5d": 44, "Eu 5d": 30, "La 4f": 16, "S 3p": 3, "Eu 4f": 1, "the rest": 5}, "other_spins_edge_below_the_valence_band_top_eV": 2.13, "other_spins_edge_above_the_conduction_band_bottom_eV": 0.11, "top_and_bottom_have_opposite_spins": false}, "ground_state": {"method": "r²SCAN", "program": "our DFT code", "energy_above_hull_meV_per_atom": 0, "magnetic_order": "ferromagnetic", "kind_of_order_is_decided_in_this_method": false}, "notes_on_the_results": {"notes": ["Part of La 5d lies far down, among the s bands, which pull its lower mark down to −12.5 eV, and can pull its centre too, which comes out at −4.83 eV, so neither is given as a value.", "Part of Eu 5d lies far down, among the s bands, which pull its lower mark down to −13.3 eV, and can pull its centre too, which comes out at −5.44 eV, so neither is given as a value.", "Energies are from the valence-band top, and states are counted down to −12 eV, or −17 for La 5d, Eu 5d and S 3p. A shell may have gaps between its marks, so its centre is a mean and needn't be a level. Weight in a distant band can pull a mark far out, and the centre too.", "The remaining notes are on the crystal's structure and ground state.", "Learned potentials relaxed some other structures of this formula and put them higher, and DFT didn't calculate them, so one may still be lower.", "The magnetic order is undecided, since the lowest states are too close to rank with confidence.", "The gap depends on the order: in r²SCAN and on the same k-points, another state, with opposed spins and no net moment, has a gap that is 0.10 eV wider."]}, "run_times": {"this_property": ["Our DFT code, r²SCAN single point with density of states (14 atoms, 5×5×5 k-mesh, 9×9×9 k-mesh for the density of states, spin-polarised): 49 s on 16 vCPUs (AMD EPYC)."]}}